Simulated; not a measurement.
{"formula": "Co2TiGe", "space_group": "Fm-3m", "property": "phonon spectrum", "method": {"name": "harmonic phonons by finite displacements in r²SCAN", "program": "The DFT code for the forces and phonopy 4.13 for the interpolation, with our own scripts for the force constants and sums", "known_error": "In our tests on crystals that r²SCAN makes magnetic metals, the highest optical frequency at Γ, without any longitudinal shift, was typically 4% from the measured one and at worst 19% (12 crystals), but it gave a stable ferromagnet (hcp Co) a large imaginary mode in two programs."}, "notes": ["The force constants are from frozen waves at 6 distinct wavevectors, on a superlattice that is at least 11 Å across.", "The electrons are smeared by 0.15 eV, which weakens any anomaly that comes from the Fermi surface.", "The sums over the modes are given whether or not the crystal survives to each temperature, and leave out anharmonicity, thermal expansion, the electrons' part and the spins' part.", "The k-points can move a metal's low modes far: in our tests a denser mesh raised one by half in one metal, and made a large imaginary one real in another.", "The spectrum is that of this magnetic state, and weak moments that the real metal lacks could hide an instability.", "An instability that the Fermi surface causes between the calculated wavevectors could be missed, as could a weak one to a uniform strain.", "The Debye temperature is that of a Debye spectrum with the same mean frequency, and can lie far from the usual one, which rests on the sound waves.", "The dispersion's lines are in the reciprocal axes of the conventional cell, and run from Γ up to the wave that doubles the primitive cell. A point with * is interpolated, which is least sure for the lowest branches, and can make a real mode imaginary.", "The remaining notes are on the crystal's structure and ground state.", "r²SCAN can give a metal moments that are too large, or that the real one lacks, and can choose the wrong order."], "values": {"has_imaginary_modes": false, "highest_frequency_cm-1": 319, "optical_frequencies_at_gamma_cm-1": [219, 219, 219, 228, 228, 228, 267, 267, 267], "frequencies_at_zone_boundary_cm-1": {"L": [145, 145, 151, 151, 203, 204, 235, 240, 240, 275, 275, 298], "X": [153, 153, 170, 188, 188, 195, 198, 198, 238, 301, 301, 314]}, "dispersion_cm-1": {"(ζ, 0, 0)": {"ζ = 0": [0, 0, 0, 219, 219, 219, 228, 228, 228, 267, 267, 267], "ζ = 1/4*": [57, 57, 86, 202, 202, 222, 224, 234, 234, 273, 273, 278], "ζ = 1/2": [110, 110, 154, 179, 179, 210, 215, 231, 231, 286, 286, 308], "ζ = 3/4*": [151, 151, 165, 165, 178, 202, 217, 217, 217, 297, 297, 319], "ζ = 1": [153, 153, 170, 188, 188, 195, 198, 198, 238, 301, 301, 314]}, "(ζ, ζ, 0)": {"ζ = 0": [0, 0, 0, 219, 219, 219, 228, 228, 228, 267, 267, 267], "ζ = 1/4*": [64, 79, 125, 192, 196, 221, 221, 232, 242, 270, 277, 287], "ζ = 1/2": [108, 141, 163, 185, 207, 214, 214, 214, 237, 277, 293, 298], "ζ = 3/4*": [142, 168, 169, 186, 193, 193, 195, 201, 247, 290, 297, 308], "ζ = 1": [153, 153, 170, 188, 188, 195, 198, 198, 238, 301, 301, 314]}, "(ζ, ζ, ζ)": {"ζ = 0": [0, 0, 0, 219, 219, 219, 228, 228, 228, 267, 267, 267], "ζ = 1/8*": [45, 45, 81, 204, 213, 213, 231, 231, 237, 269, 269, 276], "ζ = 1/4*": [83, 83, 150, 192, 197, 197, 236, 236, 239, 273, 273, 292], "ζ = 3/8*": [117, 117, 175, 175, 185, 211, 229, 239, 239, 275, 275, 298], "ζ = 1/2": [145, 145, 151, 151, 203, 204, 235, 240, 240, 275, 275, 298]}}, "density_of_states": {"bin_width_cm-1": 20, "percent_of_modes": [0, 0, 0, 1, 1, 3, 4, 8, 12, 16, 14, 13, 3, 5, 13, 7]}, "mean_frequency_cm-1": 212, "mean_frequency_by_element_cm-1": {"Co": 198, "Ti": 260, "Ge": 191}, "debye_temperature_of_the_mean_frequency_K": 407, "widest_gap_cm-1": 10, "branch_groups": [{"branches": 9, "range_cm-1": [0, 257], "kinetic_energy_percent": {"Co": 61, "Ge": 30}}, {"branches": 3, "range_cm-1": [267, 319], "kinetic_energy_percent": {"Ti": 72, "Co": 18}}], "zero_point_energy_meV_per_atom": 39.4, "vibrational_free_energy_meV_per_atom": {"50 K": 39, "100 K": 38, "200 K": 25, "298 K": 2, "600 K": -110, "1000 K": -317}, "vibrational_entropy_J_per_K_mol_atoms": {"50 K": 1.0, "100 K": 6.2, "200 K": 17.9, "298 K": 26.6, "600 K": 43.2, "1000 K": 55.7}, "isochoric_heat_capacity_J_per_K_mol_atoms": {"50 K": 3.3, "100 K": 12.4, "200 K": 20.5, "298 K": 22.8, "600 K": 24.4, "1000 K": 24.7}, "isochoric_specific_heat_at_298_K_J_per_g_K": 0.382, "mean_on_site_force_constant_N_per_m": {"Co": 144, "Ti": 200, "Ge": 168}, "rms_displacement_along_one_axis_at_298_K_Å": {"Co": 0.066, "Ti": 0.059, "Ge": 0.062}, "rms_displacement_along_one_axis_at_0_K_Å": {"Co": 0.039, "Ti": 0.038, "Ge": 0.036}}, "structure": {"cell": {"a": 5.804}, "sites": [["Co", "8c", 0.25, 0.25, 0.25], ["Ti", "4a", 0, 0, 0], ["Ge", "4b", 0.5, 0.5, 0.5]], "relaxed_in": "r²SCAN", "starting_structure": "a calculated one from the Materials Project"}, "ground_state": {"method": "r²SCAN", "program": "dft", "energy_above_hull_meV_per_atom": 0, "magnetic_order": "ferromagnetic"}, "notes_on_the_results": {"notes": ["The zone's boundary is listed only where a wave doubles the cell. The softest mode there has 58% of its kinetic energy on Ge and 42% on Co, and moves the atoms mostly across the wavevector. Ge moves furthest.", "The forces are those of its calculated ferromagnetic order at 0 K."]}, "run_times": {"this_property": ["r²SCAN single point (4 atoms, 3,456 k-points, spin-polarised): 16 s on 4 vCPUs (AMD EPYC).", "r²SCAN single point, 11 runs (spin-polarised): from 41 s (4 atoms, 3,456 k-points) to 3.9 min (16 atoms, 864 k-points) on 16 vCPUs (AMD EPYC), summing to 24 min.", "phonopy, phonon spectrum and thermal properties from given force constants (4 atoms): 1 s on 4 vCPUs (AMD EPYC).", "phonopy, phonon density of states from given force constants (4 atoms): 1 s on 4 vCPUs (AMD EPYC).", "phonopy, phonon dispersion from given force constants (4 atoms): 1 s on 4 vCPUs (AMD EPYC).", "Together these used 6.4 vCPU-hours."]}}